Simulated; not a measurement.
{"material": "Ta₂C on 3C-SiC(001)", "family": "contacts to silicon carbide", "design": {"semiconductor": "3C-SiC", "face": "(001)", "contact": "Ta2C"}, "name": "Ta₂C on 3C-SiC(001)", "semiconductor": "3C-SiC", "semiconductor_face": "(001)", "contact": "Ta2C", "contact_structure": "relaxed from COD 8101059", "contact_space_group": "P-3m1", "spin": "none, so any magnetic order is left out", "terminating_element": null, "segregated_element": null, "method": "Periodic cells of alternating semiconductor and contact, each with two interfaces and its own orientation of the contact, which takes the strain. The learned potential PET-MAD chose each cell's endings and arrangement. Our DFT code then relaxed all but the semiconductor's middle in r²SCAN (PAW, 480 eV). A barrier joins r²SCAN's Fermi level to the bulk's HSE06 band edges through the electrostatic potential in that middle, with spin–orbit coupling in the valence edge. It and the interface energy are means of the cell's two interfaces. The interface energy is against the bulk semiconductor and the strained contact, whose strain energy is the learned potential's, at the chemical potentials given, which are in the middle of any range that is left free, and against the pure element for any added atoms. That with no reservoir has each cell at the potentials that favour it least, of those that the two crystals allow. A relaxation has settled once its forces are under 0.12 eV/Å and the next step promises under 0.03 eV, or once they are under 0.35 eV/Å and two steps have gained under 0.03 eV.", "check_against_measurements": {"summary": "This method failed its comparison with measurements on such contacts. Against 8 published barriers of cleanly laid or reacted contacts on bare 6H-SiC, it was 0.39 eV off (root mean square), and 0.18 eV too high on average. Seven more, on oxygen-covered 3C-SiC, were 0.71 eV too low. Over all 15, the difference between two contacts was 0.51 eV off, which is worse than the 0.41 eV of predicting none, and had the right sign in only 12 of 23 pairs that differ by 0.2 eV or more. Most compounds, and interface energies, are unchecked. The calculated gaps are 0.11 to 0.14 eV under the measured ones in Hara's thesis (Kyoto University). So these values are this method's, and aren't known to be a real contact's.", "properties": {}}, "notes": ["every interface is clean and at 0 K; the search lets the outer 3 to 4 Å of each crystal mix, which for a reactive metal can take up most or all of the contact, as that may be only 11 Å thick", "the search is short and can miss the lowest arrangement, and the barriers have no image lowering or band bending", "the k-mesh is shifted to leave out the zone's centre, so states at a band's very edge aren't sampled; a negative barrier means that the Fermi level lies in the band, and its size is rough", "VASP supplied the band edges' small steps from the k-mesh to the true extrema, and the spin–orbit shift"], "electron_barrier_eV": 0.51, "hole_barrier_eV": 1.71, "hse06_band_gap_eV": 2.22, "interface_energy_J_per_m2": 2.51, "interface_energy_with_no_reservoir_J_per_m2": 2.7, "values_are": "means over the cells", "cells_without_a_result": 0, "barrier_standard_error_eV": 0.14, "barrier_standard_error_is": "from the 0.27 eV by which such a contact's cells usually scatter", "chemical_potentials_against_the_elements_eV": {"Si": -0.36, "C": -0.36, "Ta": -0.92}, "cells": [{"contact_face": "(10-11)", "contact_strains_percent": [6.3, 1.9], "area_angstrom2": 75.8, "formula": "C96Si82Ta40", "electron_barrier_eV": 0.54, "hole_barrier_eV": 1.69, "interface_energy_J_per_m2": 2.49, "k_mesh": [4, 2, 1], "largest_force_eV_per_angstrom": 0.09, "relaxation_settled": true, "thickest_mixed_layer_angstrom": 0.0, "contact_atoms": 64, "contact_atoms_over_3.6_angstrom_from_the_semiconductors": 34, "structure_from_the_learned_potential": {"lattice_angstrom": [[-6.157, 0.0, 0.0], [-3.079, -12.314, 0.0], [-3.077, -3.152, 33.608]], "species": ["Ta", "Ta", "Ta", "Ta", "C", "C", "C", "C", "Ta", "Ta", "Ta", "Ta", "Ta", "Ta", "Ta", "Ta", "Si", "Si", "C", "C", "C", "C", "Si", "Si", "Si", "Si", "Si", "Si", "Si", "Si", "C", "C", "C", "C", "C", "C", "C", "C", "Si", "Si", "Si", "Si", "Si", "Si", "Si", "Si", "C", "C", "C", "C", "C", "C", "C", "C", "Si", "Si", "Si", "Si", "Si", "Si", "Si", "Si", "C", "C", "C", "C", "C", "C", "C", "C", "Si", "Si", "Si", "Si", "Si", "Si", "Si", "Si", "C", "C", "C", "C", "C", "C", "C", "C", "Si", "Si", "Si", "Si", "Si", "Si", "Si", "Si", "C", "C", "C", "C", "C", "C", "C", "C", "Si", "Si", "Si", "Si", "Si", "Si", "Si", "Si", "C", "C", "C", "C", "C", "C", "C", "C", "Si", "Si", "Si", "Si", "Si", "Si", "Si", "Si", "C", "C", "C", "C", "C", "C", "C", "C", "Si", "Si", "Si", "Si", "Si", "Si", "Si", "Si", "C", "C", "C", "C", "C", "C", "C", "C", "Si", "Si", "Si", "Si", "Si", "Si", "Si", "Si", "C", "C", "C", "C", "C", "C", "C", "C", "Si", "Si", "Si", "Si", "Si", "Si", "Si", "Si", "C", "C", "C", "C", "Ta", "Ta", "Ta", "Ta", "Ta", "Ta", "Ta", "Ta", "C", "C", "C", "C", "Ta", "Ta", "Ta", "Ta", "Ta", "Ta", "Ta", "Ta", "C", "C", "C", "C", "Ta", "Ta", "Ta", "Ta", "Ta", "Ta", "Ta", "Ta", "C", "C", "C", "C", "Ta", "Ta", "Ta", "Ta"], "cartesian_positions_angstrom": [[-7.025, -3.905, -14.98], [-6.196, -6.941, -14.972], [-1.584, -0.84, -14.954], [-5.357, -10.013, -14.947], [-5.806, -0.315, -14.199], [-3.378, -9.497, -14.157], [-5.085, -3.397, -14.095], [-4.213, -6.398, -14.053], [-6.948, -12.098, -13.52], [-7.645, -8.902, -13.365], [-3.13, -2.981, -13.307], [-2.24, -5.881, -13.14], [-4.304, -8.081, -12.781], [-5.347, -5.05, -12.722], [-5.889, -1.916, -12.732], [-3.445, -11.147, -12.727], [-2.061, -0.918, -12.234], [-5.758, -10.184, -12.188], [-7.553, -10.666, -11.981], [-3.893, -1.439, -11.925], [-2.384, -7.636, -11.889], [-3.178, -4.547, -11.674], [-1.526, -4.671, -10.612], [-4.539, -4.611, -10.35], [-7.515, -7.678, -10.351], [-5.058, -7.678, -10.339], [-4.743, -1.521, -10.29], [-8.062, -10.746, -10.255], [-1.077, -1.563, -10.241], [-4.368, -10.765, -10.224], [-1.48, -3.146, -9.358], [-1.553, -6.11, -9.316], [-4.631, -6.144, -9.261], [-4.568, -3.079, -9.264], [-7.765, -9.208, -9.25], [-7.705, -12.288, -9.248], [-4.667, -9.205, -9.222], [-1.505, -0.02, -9.218], [-3.081, -6.151, -8.21], [-3.021, -3.091, -8.212], [-6.179, -6.13, -8.186], [-6.124, -3.119, -8.18], [-3.069, -0.005, -8.179], [-6.205, -9.246, -8.163], [-3.124, -9.177, -8.148], [-9.219, -12.306, -8.102], [-3.058, -1.552, -7.107], [-3.064, -4.612, -7.104], [-6.183, -7.686, -7.096], [-6.146, -1.564, -7.082], [-6.167, -10.787, -7.082], [-6.153, -4.618, -7.07], [-3.089, -7.66, -7.072], [-3.087, -10.747, -7.065], [-4.635, -7.681, -5.997], [-4.605, -4.618, -5.997], [-4.6, -1.555, -5.995], [-1.539, -4.617, -5.989], [-7.706, -7.684, -5.987], [-1.532, -1.545, -5.99], [-4.628, -10.768, -5.983], [-7.7, -10.771, -5.981], [-7.697, -9.23, -4.9], [-1.54, -6.152, -4.897], [-1.54, -3.078, -4.9], [-4.624, -9.226, -4.904], [-4.62, -6.151, -4.902], [-4.612, -3.082, -4.902], [-4.617, -0.007, -4.907], [-1.539, -0.001, -4.904], [-6.157, -12.314, -3.81], [-6.157, -9.236, -3.81], [-6.157, -6.157, -3.81], [-3.079, -12.314, -3.81], [-3.079, -9.236, -3.81], [-3.079, -6.157, -3.81], [-3.079, -3.079, -3.81], [-6.157, -3.079, -3.81], [-6.157, -10.775, -2.721], [-6.157, -7.696, -2.721], [-6.157, -4.618, -2.721], [-3.079, -10.775, -2.721], [-3.079, -7.696, -2.721], [-3.079, -4.618, -2.721], [-3.079, -1.539, -2.721], [-6.157, -1.539, -2.721], [-1.539, -1.539, -1.633], [-4.618, -10.775, -1.633], [-4.618, -7.696, -1.633], [-4.618, -1.539, -1.633], [-7.696, -10.775, -1.633], [-7.696, -7.696, -1.633], [-1.539, -4.618, -1.633], [-4.618, -4.618, -1.633], [-1.539, 0.0, -0.544], [-4.618, -9.236, -0.544], [-4.618, -6.157, -0.544], [-4.618, 0.0, -0.544], [-7.696, -9.236, -0.544], [-1.539, -6.157, -0.544], [-1.539, -3.079, -0.544], [-4.618, -3.079, -0.544], [-6.157, -3.079, 0.544], [-3.079, -12.314, 0.544], [-3.079, -9.236, 0.544], [-3.079, -3.079, 0.544], [-6.157, -12.314, 0.544], [-6.157, -9.236, 0.544], [-6.157, -6.157, 0.544], [-3.079, -6.157, 0.544], [-6.157, -1.539, 1.633], [-3.079, -10.775, 1.633], [-3.079, -7.696, 1.633], [-3.079, -1.539, 1.633], [-6.157, -10.775, 1.633], [-6.157, -7.696, 1.633], [-6.157, -4.618, 1.633], [-3.079, -4.618, 1.633], [-4.618, -4.618, 2.721], [-4.618, -1.539, 2.721], [-7.696, -10.775, 2.721], [-1.539, -4.618, 2.721], [-1.539, -1.539, 2.721], [-4.618, -10.775, 2.721], [-4.618, -7.696, 2.721], [-7.696, -7.696, 2.721], [-4.618, -3.079, 3.81], [-7.696, -12.314, 3.81], [-7.696, -9.236, 3.81], [-1.539, -3.079, 3.81], [-4.618, -12.314, 3.81], [-4.618, -9.236, 3.81], [-4.618, -6.157, 3.81], [-1.539, -6.157, 3.81], [-3.075, -6.166, 4.901], [-3.078, -3.076, 4.893], [-6.167, -12.31, 4.9], [-6.148, -6.167, 4.901], [-6.15, -3.079, 4.89], [-3.08, -12.312, 4.9], [-3.082, -9.24, 4.904], [-6.16, -9.237, 4.902], [-6.112, -4.62, 5.974], [-3.048, -4.619, 5.974], [-6.158, -1.542, 5.978], [-3.098, -1.534, 5.983], [-6.2, -10.767, 6.002], [-3.109, -10.773, 6.008], [-6.145, -7.71, 6.008], [-3.075, -7.71, 6.01], [-1.49, -4.627, 7.038], [-1.546, -1.532, 7.047], [-4.571, -4.604, 7.068], [-4.669, -10.771, 7.082], [-4.636, -1.546, 7.086], [-7.686, -7.725, 7.094], [-7.739, -10.79, 7.111], [-4.607, -7.692, 7.115], [-1.482, -3.078, 8.087], [-7.604, -6.178, 8.111], [-4.7, -12.315, 8.135], [-4.518, -6.12, 8.175], [-4.702, -0.026, 8.196], [-4.546, -3.08, 8.194], [-4.681, -9.236, 8.219], [-7.756, -9.25, 8.25], [-6.134, -3.077, 9.234], [-2.948, -3.116, 9.242], [-3.152, -0.088, 9.246], [-2.93, -6.066, 9.238], [-6.079, -6.04, 9.24], [-3.212, -12.225, 9.314], [-3.16, -9.434, 9.324], [-6.23, -9.297, 9.384], [-2.515, -4.656, 10.387], [-2.874, -1.654, 10.403], [-6.411, -10.968, 10.417], [-3.301, -8.626, 11.15], [-6.527, -4.491, 11.348], [-5.435, -7.552, 11.35], [-0.817, -1.38, 11.388], [-4.455, -10.535, 11.422], [-2.474, -6.633, 11.737], [-7.555, -9.706, 11.842], [-3.702, -0.362, 11.93], [-3.107, -3.41, 11.98], [-6.573, -6.165, 12.663], [-4.843, -12.258, 12.733], [-1.139, -3.035, 12.752], [-5.678, -9.202, 12.752], [-4.556, -5.602, 13.534], [-5.322, -2.507, 13.586], [-3.707, -8.662, 13.57], [-9.034, -11.718, 13.608], [-6.705, -7.787, 14.08], [-1.323, -4.739, 14.142], [-5.856, -10.862, 14.148], [-2.03, -1.605, 14.184], [-3.897, -10.335, 14.999], [-4.732, -7.274, 14.957], [-6.23, -1.108, 15.018], [-5.534, -4.212, 14.982], [-8.099, -9.803, 15.826], [-2.763, -6.761, 15.805], [-4.268, -0.58, 15.807], [-3.558, -3.693, 15.77], [-4.909, -8.949, 16.38], [-5.703, -5.902, 16.388], [-4.097, -12.01, 16.426], [-6.435, -2.802, 16.438], [-8.284, -11.49, 17.238], [-2.944, -8.425, 17.233], [-4.473, -2.285, 17.221], [-3.744, -5.373, 17.209], [-6.326, -10.932, 18.055], [-7.124, -7.928, 18.097], [-2.513, -1.752, 17.997], [-1.777, -4.89, 18.021]]}, "structure_relaxed_in_r2scan": {"lattice_angstrom": [[-6.157, 0.0, 0.0], [-3.079, -12.314, 0.0], [-3.121, -3.195, 33.607]], "species": ["Ta", "Ta", "Ta", "Ta", "C", "C", "C", "C", "Ta", "Ta", "Ta", "Ta", "Ta", "Ta", "Ta", "Ta", "Si", "Si", "C", "C", "C", "C", "Si", "Si", "Si", "Si", "Si", "Si", "Si", "Si", "C", "C", "C", "C", "C", "C", "C", "C", "Si", "Si", "Si", "Si", "Si", "Si", "Si", "Si", "C", "C", "C", "C", "C", "C", "C", "C", "Si", "Si", "Si", "Si", "Si", "Si", "Si", "Si", "C", "C", "C", "C", "C", "C", "C", "C", "Si", "Si", "Si", "Si", "Si", "Si", "Si", "Si", "C", "C", "C", "C", "C", "C", "C", "C", "Si", "Si", "Si", "Si", "Si", "Si", "Si", "Si", "C", "C", "C", "C", "C", "C", "C", "C", "Si", "Si", "Si", "Si", "Si", "Si", "Si", "Si", "C", "C", "C", "C", "C", "C", "C", "C", "Si", "Si", "Si", "Si", "Si", "Si", "Si", "Si", "C", "C", "C", "C", "C", "C", "C", "C", "Si", "Si", "Si", "Si", "Si", "Si", "Si", "Si", "C", "C", "C", "C", "C", "C", "C", "C", "Si", "Si", "Si", "Si", "Si", "Si", "Si", "Si", "C", "C", "C", "C", "C", "C", "C", "C", "Si", "Si", "Si", "Si", "Si", "Si", "Si", "Si", "C", "C", "C", "C", "Ta", "Ta", "Ta", "Ta", "Ta", "Ta", "Ta", "Ta", "C", "C", "C", "C", "Ta", "Ta", "Ta", "Ta", "Ta", "Ta", "Ta", "Ta", "C", "C", "C", "C", "Ta", "Ta", "Ta", "Ta", "Ta", "Ta", "Ta", "Ta", "C", "C", "C", "C", "Ta", "Ta", "Ta", "Ta"], "cartesian_positions_angstrom": [[-6.981, -3.872, -14.991], [-6.185, -6.926, -14.989], [-1.544, -0.818, -14.958], [-5.349, -10.008, -14.964], [-5.774, -0.278, -14.175], [-3.384, -9.482, -14.168], [-5.077, -3.374, -14.084], [-4.205, -6.379, -14.076], [-6.92, -12.056, -13.505], [-7.647, -8.88, -13.405], [-3.131, -2.985, -13.261], [-2.225, -5.858, -13.133], [-4.271, -8.048, -12.782], [-5.373, -5.062, -12.693], [-5.868, -1.89, -12.751], [-3.458, -11.116, -12.737], [-2.046, -0.905, -12.225], [-5.756, -10.084, -12.156], [-7.543, -10.66, -11.992], [-3.892, -1.417, -11.926], [-2.333, -7.614, -11.916], [-3.182, -4.534, -11.682], [-1.505, -4.716, -10.605], [-4.552, -4.603, -10.349], [-7.494, -7.675, -10.332], [-5.042, -7.663, -10.351], [-4.74, -1.524, -10.287], [-8.074, -10.749, -10.26], [-1.077, -1.596, -10.266], [-4.395, -10.782, -10.232], [-1.469, -3.163, -9.358], [-1.565, -6.12, -9.292], [-4.631, -6.134, -9.254], [-4.558, -3.075, -9.261], [-7.772, -9.223, -9.254], [-7.708, -12.289, -9.251], [-4.676, -9.217, -9.226], [-1.504, -0.047, -9.234], [-3.086, -6.153, -8.202], [-3.012, -3.096, -8.21], [-6.18, -6.131, -8.187], [-6.12, -3.128, -8.177], [-3.068, -0.01, -8.182], [-6.209, -9.257, -8.17], [-3.13, -9.183, -8.154], [-9.225, -12.312, -8.104], [-3.056, -1.554, -7.106], [-3.064, -4.615, -7.096], [-6.182, -7.692, -7.1], [-6.144, -1.567, -7.083], [-6.17, -10.792, -7.081], [-6.15, -4.622, -7.064], [-3.091, -7.67, -7.069], [-3.093, -10.754, -7.067], [-4.636, -7.686, -5.998], [-4.603, -4.619, -5.994], [-4.599, -1.559, -5.996], [-1.539, -4.618, -5.989], [-7.706, -7.688, -5.991], [-1.532, -1.547, -5.99], [-4.631, -10.771, -5.983], [-7.704, -10.776, -5.984], [-7.696, -9.234, -4.901], [-1.54, -6.154, -4.897], [-1.54, -3.079, -4.899], [-4.624, -9.23, -4.902], [-4.619, -6.155, -4.901], [-4.612, -3.083, -4.899], [-4.618, -0.01, -4.907], [-1.539, -0.003, -4.903], [-6.157, -12.314, -3.81], [-6.157, -9.236, -3.81], [-6.157, -6.157, -3.81], [-3.079, -12.314, -3.81], [-3.079, -9.236, -3.81], [-3.079, -6.157, -3.81], [-3.079, -3.079, -3.81], [-6.157, -3.079, -3.81], [-6.157, -10.775, -2.721], [-6.157, -7.696, -2.721], [-6.157, -4.618, -2.721], [-3.079, -10.775, -2.721], [-3.079, -7.696, -2.721], [-3.079, -4.618, -2.721], [-3.079, -1.539, -2.721], [-6.157, -1.539, -2.721], [-1.539, -1.539, -1.633], [-4.618, -10.775, -1.633], [-4.618, -7.696, -1.633], [-4.618, -1.539, -1.633], [-7.696, -10.775, -1.633], [-7.696, -7.696, -1.633], [-1.539, -4.618, -1.633], [-4.618, -4.618, -1.633], [-1.539, 0.0, -0.544], [-4.618, -9.236, -0.544], [-4.618, -6.157, -0.544], [-4.618, 0.0, -0.544], [-7.696, -9.236, -0.544], [-1.539, -6.157, -0.544], [-1.539, -3.079, -0.544], [-4.618, -3.079, -0.544], [-6.157, -3.079, 0.544], [-3.079, -12.314, 0.544], [-3.079, -9.236, 0.544], [-3.079, -3.079, 0.544], [-6.157, -12.314, 0.544], [-6.157, -9.236, 0.544], [-6.157, -6.157, 0.544], [-3.079, -6.157, 0.544], [-6.157, -1.539, 1.633], [-3.079, -10.775, 1.633], [-3.079, -7.696, 1.633], [-3.079, -1.539, 1.633], [-6.157, -10.775, 1.633], [-6.157, -7.696, 1.633], [-6.157, -4.618, 1.633], [-3.079, -4.618, 1.633], [-4.618, -4.618, 2.721], [-4.618, -1.539, 2.721], [-7.696, -10.775, 2.721], [-1.539, -4.618, 2.721], [-1.539, -1.539, 2.721], [-4.618, -10.775, 2.721], [-4.618, -7.696, 2.721], [-7.696, -7.696, 2.721], [-4.618, -3.079, 3.81], [-7.696, -12.314, 3.81], [-7.696, -9.236, 3.81], [-1.539, -3.079, 3.81], [-4.618, -12.314, 3.81], [-4.618, -9.236, 3.81], [-4.618, -6.157, 3.81], [-1.539, -6.157, 3.81], [-3.077, -6.163, 4.902], [-3.078, -3.072, 4.893], [-6.167, -12.307, 4.903], [-6.15, -6.163, 4.904], [-6.152, -3.076, 4.893], [-3.078, -12.312, 4.906], [-3.082, -9.24, 4.906], [-6.16, -9.233, 4.902], [-6.117, -4.613, 5.974], [-3.052, -4.611, 5.97], [-6.155, -1.542, 5.989], [-3.096, -1.53, 5.985], [-6.195, -10.761, 6.002], [-3.102, -10.776, 6.01], [-6.15, -7.708, 6.006], [-3.078, -7.71, 6.002], [-1.497, -4.623, 7.037], [-1.549, -1.533, 7.053], [-4.574, -4.599, 7.067], [-4.664, -10.769, 7.085], [-4.628, -1.541, 7.097], [-7.696, -7.715, 7.093], [-7.729, -10.777, 7.118], [-4.61, -7.691, 7.108], [-1.491, -3.077, 8.096], [-7.619, -6.17, 8.106], [-4.695, -12.319, 8.142], [-4.538, -6.116, 8.156], [-4.685, -0.01, 8.202], [-4.545, -3.081, 8.209], [-4.674, -9.235, 8.212], [-7.759, -9.237, 8.255], [-6.136, -3.063, 9.245], [-2.941, -3.144, 9.25], [-3.134, -0.081, 9.252], [-2.961, -6.082, 9.218], [-6.092, -6.081, 9.236], [-3.198, -12.215, 9.311], [-3.17, -9.42, 9.337], [-6.22, -9.241, 9.376], [-2.51, -4.689, 10.396], [-2.876, -1.66, 10.422], [-6.388, -10.957, 10.428], [-3.271, -8.691, 11.177], [-6.528, -4.502, 11.339], [-5.475, -7.541, 11.351], [-0.822, -1.382, 11.369], [-4.424, -10.572, 11.421], [-2.509, -6.624, 11.7], [-7.522, -9.729, 11.86], [-3.707, -0.388, 11.93], [-3.102, -3.443, 11.967], [-6.58, -6.176, 12.663], [-4.85, -12.284, 12.745], [-1.122, -3.047, 12.732], [-5.66, -9.229, 12.753], [-4.511, -5.592, 13.518], [-5.321, -2.516, 13.571], [-3.716, -8.676, 13.566], [-9.044, -11.732, 13.604], [-6.678, -7.798, 14.074], [-1.315, -4.754, 14.111], [-5.856, -10.884, 14.141], [-2.029, -1.619, 14.154], [-3.9, -10.352, 14.996], [-4.723, -7.279, 14.941], [-6.232, -1.128, 15.004], [-5.517, -4.217, 14.967], [-8.108, -9.815, 15.83], [-2.758, -6.773, 15.806], [-4.271, -0.591, 15.814], [-3.547, -3.694, 15.788], [-4.916, -8.963, 16.372], [-5.702, -5.909, 16.362], [-4.11, -12.039, 16.414], [-6.436, -2.823, 16.419], [-8.296, -11.504, 17.228], [-2.951, -8.439, 17.232], [-4.477, -2.305, 17.219], [-3.742, -5.388, 17.202], [-6.34, -10.941, 18.062], [-7.144, -7.943, 18.119], [-2.534, -1.756, 18.02], [-1.776, -4.915, 18.045]]}}, {"contact_face": "(10-11)", "contact_strains_percent": [7.0, 1.2], "area_angstrom2": 56.9, "formula": "C77Si61Ta36", "electron_barrier_eV": 0.52, "hole_barrier_eV": 1.7, "interface_energy_J_per_m2": 2.47, "k_mesh": [6, 4, 1], "largest_force_eV_per_angstrom": 0.077, "relaxation_settled": true, "thickest_mixed_layer_angstrom": 0.0, "contact_atoms": 54, "contact_atoms_over_3.6_angstrom_from_the_semiconductors": 33, "structure_from_the_learned_potential": {"lattice_angstrom": [[-6.157, 0.0, 0.0], [-3.079, -9.236, 0.0], [-4.023, -4.047, 35.954]], "species": ["Ta", "Ta", "Ta", "Ta", "Ta", "Ta", "C", "C", "C", "Ta", "Ta", "Ta", "Ta", "Ta", "Ta", "Si", "C", "C", "C", "C", "C", "Si", "Si", "Si", "Si", "Si", "Si", "C", "C", "C", "C", "C", "C", "Si", "Si", "Si", "Si", "Si", "Si", "C", "C", "C", "C", "C", "C", "Si", "Si", "Si", "Si", "Si", "Si", "C", "C", "C", "C", "C", "C", "Si", "Si", "Si", "Si", "Si", "Si", "C", "C", "C", "C", "C", "C", "Si", "Si", "Si", "Si", "Si", "Si", "C", "C", "C", "C", "C", "C", "Si", "Si", "Si", "Si", "Si", "Si", "C", "C", "C", "C", "C", "C", "Si", "Si", "Si", "Si", "Si", "Si", "C", "C", "C", "C", "C", "C", "Si", "Si", "Si", "Si", "Si", "Si", "C", "C", "C", "C", "C", "C", "Si", "Si", "Si", "Si", "Si", "Si", "C", "C", "C", "C", "C", "C", "Si", "Si", "Si", "Si", "Si", "Si", "C", "C", "C", "Ta", "Ta", "Ta", "Ta", "Ta", "Ta", "C", "C", "C", "Ta", "Ta", "Ta", "Ta", "Ta", "Ta", "C", "C", "C", "Ta", "Ta", "Ta", "Ta", "Ta", "Ta", "C", "C", "C", "Ta", "Ta", "Ta", "Ta", "Ta", "Ta", "C", "C", "C"], "cartesian_positions_angstrom": [[-6.419, -2.003, -15.557], [-4.411, -8.183, -15.55], [-5.4, -5.042, -15.512], [-3.364, -1.244, -15.165], [-7.401, -7.381, -15.067], [-2.197, -4.293, -14.956], [-1.414, -0.638, -14.19], [-5.49, -6.866, -14.164], [-6.376, -3.694, -14.089], [-3.553, -6.427, -13.337], [-8.811, -9.215, -13.188], [-4.597, -2.855, -13.078], [-1.462, -2.274, -12.889], [-5.97, -8.831, -12.832], [-6.292, -5.546, -12.678], [-2.588, -4.442, -12.232], [-4.393, -4.803, -11.948], [-3.135, -7.713, -11.602], [-6.044, -1.656, -11.575], [-3.005, -1.456, -11.518], [-6.189, -7.377, -11.364], [-7.762, -7.663, -10.454], [-4.552, -1.524, -10.442], [-4.606, -7.63, -10.421], [-1.478, -1.529, -10.352], [-4.948, -4.648, -10.222], [-7.406, -4.64, -10.216], [-7.696, -9.218, -9.323], [-4.589, -9.202, -9.31], [-4.615, -3.052, -9.28], [-1.515, -3.048, -9.236], [-7.755, -6.186, -9.226], [-4.627, -6.175, -9.208], [-6.154, -9.229, -8.218], [-9.218, -9.219, -8.198], [-3.077, -3.083, -8.184], [-6.184, -6.192, -8.144], [-6.138, -3.047, -8.144], [-3.1, -6.147, -8.142], [-3.077, -1.532, -7.108], [-6.159, -4.616, -7.082], [-6.149, -1.512, -7.079], [-3.081, -7.699, -7.076], [-6.164, -7.723, -7.074], [-3.083, -4.604, -7.072], [-1.54, -1.53, -5.998], [-4.609, -1.528, -5.994], [-4.62, -7.706, -5.989], [-1.54, -4.611, -5.987], [-7.701, -7.704, -5.986], [-4.621, -4.615, -5.985], [-1.539, -3.072, -4.904], [-1.541, -0.002, -4.898], [-4.618, -3.073, -4.903], [-4.617, -0.0, -4.895], [-7.696, -6.156, -4.903], [-4.619, -6.159, -4.903], [-6.157, -6.157, -3.81], [-6.157, -3.079, -3.81], [-3.079, -6.157, -3.81], [-3.079, -3.079, -3.81], [-3.079, 0.0, -3.81], [0.0, 0.0, -3.81], [-6.157, -4.618, -2.721], [-6.157, -1.539, -2.721], [-3.079, -4.618, -2.721], [-3.079, -1.539, -2.721], [-6.157, -7.696, -2.721], [-3.079, -7.696, -2.721], [-4.618, -7.696, -1.633], [-4.618, -4.618, -1.633], [-7.696, -7.696, -1.633], [-1.539, -4.618, -1.633], [-1.539, -1.539, -1.633], [-4.618, -1.539, -1.633], [-4.618, -6.157, -0.544], [-4.618, -3.079, -0.544], [-7.696, -6.157, -0.544], [-1.539, -3.079, -0.544], [-1.539, 0.0, -0.544], [-4.618, 0.0, -0.544], [-3.079, -9.236, 0.544], [-3.079, -6.157, 0.544], [-6.157, -9.236, 0.544], [-6.157, -6.157, 0.544], [-6.157, -3.079, 0.544], [-3.079, -3.079, 0.544], [-3.079, -7.696, 1.633], [-3.079, -4.618, 1.633], [-6.157, -7.696, 1.633], [-6.157, -4.618, 1.633], [-6.157, -1.539, 1.633], [-3.079, -1.539, 1.633], [-4.618, -1.539, 2.721], [-7.696, -7.696, 2.721], [-1.539, -1.539, 2.721], [-4.618, -7.696, 2.721], [-4.618, -4.618, 2.721], [-1.539, -4.618, 2.721], [-7.696, -9.236, 3.81], [-7.696, -6.157, 3.81], [-4.618, -9.236, 3.81], [-4.618, -6.157, 3.81], [-4.618, -3.079, 3.81], [-1.539, -3.079, 3.81], [-3.078, -3.08, 4.901], [-6.157, -9.243, 4.902], [-6.157, -3.078, 4.897], [-3.076, -9.245, 4.898], [-3.077, -6.153, 4.896], [-6.159, -6.154, 4.898], [-3.068, -7.7, 5.97], [-6.154, -7.696, 5.98], [-6.177, -4.607, 5.992], [-3.083, -4.612, 5.999], [-6.148, -1.553, 6.002], [-3.076, -1.552, 6.006], [-4.601, -7.702, 7.047], [-7.698, -7.687, 7.061], [-4.638, -4.609, 7.066], [-1.529, -1.569, 7.088], [-1.55, -4.624, 7.101], [-4.612, -1.536, 7.104], [-4.636, -6.153, 8.108], [-1.473, -0.026, 8.111], [-7.64, -9.202, 8.165], [-7.713, -6.173, 8.178], [-4.654, -3.075, 8.207], [-1.57, -3.09, 8.248], [-6.057, -9.17, 9.216], [-6.146, -6.226, 9.221], [-9.192, -9.166, 9.257], [-3.14, -6.08, 9.269], [-3.131, -3.275, 9.314], [-6.192, -3.132, 9.374], [-5.703, -7.768, 10.372], [-6.305, -4.82, 10.414], [-3.261, -2.496, 11.165], [-5.456, -1.412, 11.366], [-3.6, -7.555, 11.359], [-4.346, -4.396, 11.416], [-2.544, -0.503, 11.716], [-1.308, -3.604, 11.833], [-6.496, -6.592, 11.92], [-0.528, -0.039, 12.653], [-4.579, -6.146, 12.723], [-5.623, -3.082, 12.765], [-7.79, -8.693, 13.556], [-3.677, -2.527, 13.584], [-2.639, -5.6, 13.589], [-4.655, -7.89, 14.098], [-5.675, -4.778, 14.139], [-6.739, -1.682, 14.081], [-4.793, -1.169, 14.977], [-2.748, -7.337, 14.976], [-3.754, -4.242, 14.997], [-2.872, -0.623, 15.856], [-6.973, -6.794, 15.821], [-1.844, -3.697, 15.847], [-8.965, -9.054, 16.37], [-3.836, -5.979, 16.376], [-4.867, -2.879, 16.387], [-2.943, -2.334, 17.256], [-7.037, -8.515, 17.25], [-1.913, -5.43, 17.229], [-1.014, -1.798, 18.118], [-5.115, -7.964, 18.134], [-6.142, -4.881, 18.095], [-4.028, -0.983, 18.685], [-8.128, -7.166, 18.617], [-3.03, -4.076, 18.622], [-7.269, -3.525, 19.481], [-2.084, -0.432, 19.548], [-6.203, -6.631, 19.508]]}, "structure_relaxed_in_r2scan": {"lattice_angstrom": [[-6.157, 0.0, 0.0], [-3.079, -9.236, 0.0], [-4.038, -4.112, 35.927]], "species": ["Ta", "Ta", "Ta", "Ta", "Ta", "Ta", "C", "C", "C", "Ta", "Ta", "Ta", "Ta", "Ta", "Ta", "Si", "C", "C", "C", "C", "C", "Si", "Si", "Si", "Si", "Si", "Si", "C", "C", "C", "C", "C", "C", "Si", "Si", "Si", "Si", "Si", "Si", "C", "C", "C", "C", "C", "C", "Si", "Si", "Si", "Si", "Si", "Si", "C", "C", "C", "C", "C", "C", "Si", "Si", "Si", "Si", "Si", "Si", "C", "C", "C", "C", "C", "C", "Si", "Si", "Si", "Si", "Si", "Si", "C", "C", "C", "C", "C", "C", "Si", "Si", "Si", "Si", "Si", "Si", "C", "C", "C", "C", "C", "C", "Si", "Si", "Si", "Si", "Si", "Si", "C", "C", "C", "C", "C", "C", "Si", "Si", "Si", "Si", "Si", "Si", "C", "C", "C", "C", "C", "C", "Si", "Si", "Si", "Si", "Si", "Si", "C", "C", "C", "C", "C", "C", "Si", "Si", "Si", "Si", "Si", "Si", "C", "C", "C", "Ta", "Ta", "Ta", "Ta", "Ta", "Ta", "C", "C", "C", "Ta", "Ta", "Ta", "Ta", "Ta", "Ta", "C", "C", "C", "Ta", "Ta", "Ta", "Ta", "Ta", "Ta", "C", "C", "C", "Ta", "Ta", "Ta", "Ta", "Ta", "Ta", "C", "C", "C"], "cartesian_positions_angstrom": [[-6.383, -1.982, -15.55], [-4.403, -8.165, -15.541], [-5.383, -5.018, -15.504], [-3.348, -1.222, -15.165], [-7.406, -7.361, -15.079], [-2.207, -4.264, -14.963], [-1.372, -0.614, -14.168], [-5.505, -6.841, -14.174], [-6.381, -3.672, -14.121], [-3.558, -6.392, -13.342], [-8.774, -9.186, -13.167], [-4.556, -2.89, -13.143], [-1.452, -2.257, -12.877], [-5.994, -8.812, -12.839], [-6.288, -5.546, -12.671], [-2.57, -4.45, -12.172], [-4.392, -4.784, -11.939], [-3.134, -7.698, -11.601], [-6.021, -1.661, -11.615], [-2.993, -1.477, -11.532], [-6.206, -7.371, -11.364], [-7.769, -7.666, -10.451], [-4.546, -1.519, -10.459], [-4.616, -7.64, -10.424], [-1.476, -1.552, -10.349], [-4.942, -4.653, -10.207], [-7.422, -4.654, -10.196], [-7.695, -9.228, -9.335], [-4.591, -9.217, -9.322], [-4.614, -3.052, -9.286], [-1.507, -3.055, -9.231], [-7.755, -6.195, -9.209], [-4.627, -6.181, -9.21], [-6.158, -9.238, -8.225], [-9.216, -9.224, -8.209], [-3.079, -3.084, -8.181], [-6.182, -6.204, -8.141], [-6.131, -3.045, -8.139], [-3.102, -6.149, -8.14], [-3.078, -1.534, -7.107], [-6.157, -4.62, -7.087], [-6.148, -1.512, -7.078], [-3.083, -7.706, -7.08], [-6.162, -7.731, -7.076], [-3.084, -4.606, -7.072], [-1.54, -1.532, -5.999], [-4.61, -1.53, -5.992], [-4.618, -7.711, -5.99], [-1.541, -4.613, -5.99], [-7.702, -7.708, -5.989], [-4.62, -4.616, -5.986], [-1.539, -3.074, -4.905], [-1.541, -0.004, -4.898], [-4.619, -3.074, -4.903], [-4.617, -0.001, -4.895], [-7.696, -6.159, -4.906], [-4.619, -6.162, -4.904], [-6.157, -6.157, -3.81], [-6.157, -3.079, -3.81], [-3.079, -6.157, -3.81], [-3.079, -3.079, -3.81], [-3.079, 0.0, -3.81], [0.0, 0.0, -3.81], [-6.157, -4.618, -2.721], [-6.157, -1.539, -2.721], [-3.079, -4.618, -2.721], [-3.079, -1.539, -2.721], [-6.157, -7.696, -2.721], [-3.079, -7.696, -2.721], [-4.618, -7.696, -1.633], [-4.618, -4.618, -1.633], [-7.696, -7.696, -1.633], [-1.539, -4.618, -1.633], [-1.539, -1.539, -1.633], [-4.618, -1.539, -1.633], [-4.618, -6.157, -0.544], [-4.618, -3.079, -0.544], [-7.696, -6.157, -0.544], [-1.539, -3.079, -0.544], [-1.539, 0.0, -0.544], [-4.618, 0.0, -0.544], [-3.079, -9.236, 0.544], [-3.079, -6.157, 0.544], [-6.157, -9.236, 0.544], [-6.157, -6.157, 0.544], [-6.157, -3.079, 0.544], [-3.079, -3.079, 0.544], [-3.079, -7.696, 1.633], [-3.079, -4.618, 1.633], [-6.157, -7.696, 1.633], [-6.157, -4.618, 1.633], [-6.157, -1.539, 1.633], [-3.079, -1.539, 1.633], [-4.618, -1.539, 2.721], [-7.696, -7.696, 2.721], [-1.539, -1.539, 2.721], [-4.618, -7.696, 2.721], [-4.618, -4.618, 2.721], [-1.539, -4.618, 2.721], [-7.696, -9.236, 3.81], [-7.696, -6.157, 3.81], [-4.618, -9.236, 3.81], [-4.618, -6.157, 3.81], [-4.618, -3.079, 3.81], [-1.539, -3.079, 3.81], [-3.078, -3.079, 4.905], [-6.159, -9.238, 4.906], [-6.158, -3.073, 4.899], [-3.079, -9.24, 4.903], [-3.077, -6.152, 4.899], [-6.159, -6.15, 4.9], [-3.072, -7.692, 5.972], [-6.158, -7.688, 5.98], [-6.175, -4.6, 5.992], [-3.078, -4.614, 6.003], [-6.156, -1.55, 6.002], [-3.081, -1.55, 6.003], [-4.606, -7.698, 7.05], [-7.702, -7.68, 7.068], [-4.637, -4.607, 7.07], [-1.54, -1.558, 7.094], [-1.542, -4.618, 7.111], [-4.619, -1.531, 7.104], [-4.636, -6.152, 8.112], [-1.489, -0.016, 8.111], [-7.661, -9.197, 8.155], [-7.704, -6.166, 8.195], [-4.654, -3.074, 8.204], [-1.577, -3.085, 8.252], [-6.086, -9.181, 9.201], [-6.125, -6.247, 9.232], [-9.209, -9.191, 9.259], [-3.14, -6.058, 9.277], [-3.145, -3.255, 9.327], [-6.188, -3.102, 9.369], [-5.689, -7.792, 10.383], [-6.269, -4.818, 10.421], [-3.228, -2.552, 11.185], [-5.474, -1.411, 11.36], [-3.607, -7.554, 11.36], [-4.307, -4.426, 11.415], [-2.575, -0.493, 11.681], [-1.272, -3.622, 11.836], [-6.476, -6.6, 11.908], [-0.53, -0.048, 12.633], [-4.565, -6.168, 12.738], [-5.597, -3.108, 12.762], [-7.762, -8.689, 13.536], [-3.666, -2.532, 13.586], [-2.626, -5.596, 13.594], [-4.649, -7.908, 14.088], [-5.654, -4.804, 14.124], [-6.699, -1.709, 14.07], [-4.773, -1.181, 14.958], [-2.731, -7.35, 14.956], [-3.734, -4.255, 14.985], [-2.849, -0.642, 15.85], [-6.95, -6.804, 15.815], [-1.816, -3.706, 15.844], [-8.946, -9.077, 16.338], [-3.828, -6.002, 16.356], [-4.854, -2.907, 16.368], [-2.934, -2.352, 17.238], [-7.026, -8.539, 17.23], [-1.901, -5.455, 17.216], [-1.006, -1.816, 18.118], [-5.11, -7.992, 18.119], [-6.141, -4.913, 18.092], [-4.042, -1.012, 18.662], [-8.142, -7.194, 18.592], [-3.034, -4.103, 18.593], [-7.269, -3.564, 19.464], [-2.083, -0.465, 19.527], [-6.199, -6.669, 19.488]]}}, {"contact_face": "(01-11)", "contact_strains_percent": [6.3, 1.9], "area_angstrom2": 75.8, "formula": "C97Si80Ta48", "electron_barrier_eV": 0.51, "hole_barrier_eV": 1.72, "interface_energy_J_per_m2": 2.48, "k_mesh": [4, 2, 1], "largest_force_eV_per_angstrom": 0.123, "relaxation_settled": true, "thickest_mixed_layer_angstrom": 0.0, "contact_atoms": 72, "contact_atoms_over_3.6_angstrom_from_the_semiconductors": 48, "structure_from_the_learned_potential": {"lattice_angstrom": [[-6.157, 0.0, 0.0], [-3.079, -12.314, 0.0], [-1.847, -3.317, 35.628]], "species": ["Ta", "Ta", "Ta", "Ta", "C", "C", "C", "C", "Ta", "Ta", "Ta", "Ta", "Ta", "Ta", "Ta", "Ta", "C", "C", "C", "C", "Ta", "Ta", "Ta", "Ta", "C", "Si", "Si", "Si", "Si", "Si", "Si", "Si", "Si", "C", "C", "C", "C", "C", "C", "C", "C", "Si", "Si", "Si", "Si", "Si", "Si", "Si", "Si", "C", "C", "C", "C", "C", "C", "C", "C", "Si", "Si", "Si", "Si", "Si", "Si", "Si", "Si", "C", "C", "C", "C", "C", "C", "C", "C", "Si", "Si", "Si", "Si", "Si", "Si", "Si", "Si", "C", "C", "C", "C", "C", "C", "C", "C", "Si", "Si", "Si", "Si", "Si", "Si", "Si", "Si", "C", "C", "C", "C", "C", "C", "C", "C", "Si", "Si", "Si", "Si", "Si", "Si", "Si", "Si", "C", "C", "C", "C", "C", "C", "C", "C", "Si", "Si", "Si", "Si", "Si", "Si", "Si", "Si", "C", "C", "C", "C", "C", "C", "C", "C", "Si", "Si", "Si", "Si", "Si", "Si", "Si", "Si", "C", "C", "C", "C", "C", "C", "C", "C", "Si", "Si", "Si", "Si", "Si", "Si", "Si", "Si", "C", "C", "C", "C", "C", "C", "C", "C", "Si", "Si", "Si", "Si", "Si", "Si", "Si", "Si", "C", "Ta", "C", "Ta", "Ta", "Ta", "C", "C", "Ta", "Ta", "Ta", "Ta", "Ta", "Ta", "Ta", "C", "Ta", "C", "C", "C", "Ta", "Ta", "Ta", "Ta", "Ta", "Ta", "Ta", "Ta", "C", "C", "C", "C", "Ta", "Ta", "Ta", "Ta", "Ta", "Ta", "Ta", "Ta", "C", "C", "C", "C", "Ta", "Ta", "Ta", "Ta"], "cartesian_positions_angstrom": [[-2.862, -3.475, -15.191], [-3.672, -6.546, -15.14], [-2.045, -0.383, -15.124], [-4.401, -9.603, -15.093], [-4.806, -4.638, -15.074], [-3.972, -1.557, -15.036], [-5.592, -7.724, -14.993], [-6.296, -10.797, -14.978], [-6.732, -5.831, -14.964], [-5.882, -2.718, -14.968], [-8.178, -11.976, -14.905], [-7.481, -8.916, -14.891], [-4.715, -4.678, -12.909], [-3.84, -1.574, -12.851], [-5.656, -7.686, -12.8], [-6.254, -10.763, -12.773], [-6.655, -5.819, -12.776], [-5.723, -2.801, -12.765], [-8.029, -12.038, -12.708], [-7.454, -8.914, -12.687], [-1.476, -3.928, -12.7], [-0.545, -0.942, -12.574], [-3.01, -10.214, -12.556], [-2.41, -6.96, -12.566], [-3.036, -4.911, -11.457], [-4.714, -10.777, -10.461], [-1.878, -1.567, -10.429], [-7.622, -10.723, -10.393], [-4.615, -7.708, -10.389], [-7.447, -7.65, -10.357], [-4.568, -1.52, -10.342], [-4.499, -4.675, -10.278], [-1.652, -4.645, -10.232], [-1.618, 0.0, -9.32], [-4.584, -9.25, -9.291], [-7.74, -12.278, -9.284], [-7.629, -9.197, -9.276], [-4.665, -3.087, -9.266], [-1.626, -3.063, -9.248], [-4.567, -6.198, -9.216], [-7.602, -6.159, -9.193], [-3.136, -12.306, -8.227], [-3.047, -9.235, -8.208], [-6.195, -12.294, -8.185], [-6.205, -3.066, -8.184], [-6.111, -9.228, -8.173], [-3.032, -6.184, -8.139], [-3.129, -3.071, -8.137], [-6.095, -6.159, -8.116], [-3.084, -10.774, -7.114], [-6.187, -1.525, -7.11], [-6.156, -10.765, -7.087], [-3.111, -1.52, -7.085], [-3.051, -7.718, -7.075], [-3.08, -4.622, -7.072], [-6.153, -4.598, -7.074], [-6.124, -7.702, -7.06], [-7.702, -10.775, -6.004], [-4.615, -10.773, -5.999], [-1.558, -1.53, -5.997], [-4.646, -1.527, -5.996], [-1.537, -4.614, -5.983], [-7.676, -7.707, -5.982], [-4.617, -4.611, -5.979], [-4.592, -7.704, -5.978], [-7.695, -9.242, -4.9], [-1.536, -6.158, -4.901], [-1.542, -3.072, -4.904], [-4.613, -9.24, -4.897], [-4.614, -6.155, -4.898], [-4.622, -3.069, -4.902], [-4.625, 0.006, -4.904], [-1.541, 0.004, -4.905], [-6.157, -12.314, -3.81], [-6.157, -9.236, -3.81], [-6.157, -6.157, -3.81], [-3.079, -12.314, -3.81], [-3.079, -9.236, -3.81], [-3.079, -6.157, -3.81], [-3.079, -3.079, -3.81], [-6.157, -3.079, -3.81], [-6.157, -10.775, -2.721], [-6.157, -7.696, -2.721], [-6.157, -4.618, -2.721], [-3.079, -10.775, -2.721], [-3.079, -7.696, -2.721], [-3.079, -4.618, -2.721], [-3.079, -1.539, -2.721], [-6.157, -1.539, -2.721], [-1.539, -1.539, -1.633], [-4.618, -10.775, -1.633], [-4.618, -7.696, -1.633], [-4.618, -1.539, -1.633], [-7.696, -10.775, -1.633], [-7.696, -7.696, -1.633], [-1.539, -4.618, -1.633], [-4.618, -4.618, -1.633], [-1.539, 0.0, -0.544], [-4.618, -9.236, -0.544], [-4.618, -6.157, -0.544], [-4.618, 0.0, -0.544], [-7.696, -9.236, -0.544], [-1.539, -6.157, -0.544], [-1.539, -3.079, -0.544], [-4.618, -3.079, -0.544], [-6.157, -3.079, 0.544], [-3.079, -12.314, 0.544], [-3.079, -9.236, 0.544], [-3.079, -3.079, 0.544], [-6.157, -12.314, 0.544], [-6.157, -9.236, 0.544], [-6.157, -6.157, 0.544], [-3.079, -6.157, 0.544], [-6.157, -1.539, 1.633], [-3.079, -10.775, 1.633], [-3.079, -7.696, 1.633], [-3.079, -1.539, 1.633], [-6.157, -10.775, 1.633], [-6.157, -7.696, 1.633], [-6.157, -4.618, 1.633], [-3.079, -4.618, 1.633], [-4.618, -4.618, 2.721], [-4.618, -1.539, 2.721], [-7.696, -10.775, 2.721], [-1.539, -4.618, 2.721], [-1.539, -1.539, 2.721], [-4.618, -10.775, 2.721], [-4.618, -7.696, 2.721], [-7.696, -7.696, 2.721], [-4.618, -3.079, 3.81], [-7.696, -12.314, 3.81], [-7.696, -9.236, 3.81], [-1.539, -3.079, 3.81], [-4.618, -12.314, 3.81], [-4.618, -9.236, 3.81], [-4.618, -6.157, 3.81], [-1.539, -6.157, 3.81], [-3.075, -6.146, 4.909], [-3.081, -3.087, 4.911], [-6.16, -12.317, 4.897], [-6.157, -6.153, 4.901], [-6.156, -3.089, 4.9], [-3.077, -12.322, 4.89], [-3.076, -9.237, 4.892], [-6.159, -9.236, 4.893], [-3.071, -10.784, 5.964], [-6.171, -10.774, 5.974], [-6.162, -1.554, 5.982], [-3.07, -7.688, 5.985], [-6.152, -7.691, 5.984], [-3.088, -1.549, 5.998], [-6.154, -4.622, 6.016], [-3.075, -4.614, 6.046], [-4.616, -10.783, 7.024], [-4.607, -7.704, 7.062], [-1.54, -1.544, 7.068], [-7.688, -7.711, 7.068], [-7.706, -10.781, 7.074], [-4.636, -1.53, 7.079], [-1.514, -4.62, 7.134], [-4.634, -4.619, 7.133], [-4.577, -9.254, 8.084], [-4.651, -12.308, 8.093], [-7.687, -9.241, 8.161], [-7.741, -12.311, 8.17], [-7.671, -6.178, 8.196], [-4.641, -3.065, 8.207], [-4.618, -6.167, 8.232], [-1.514, -3.077, 8.244], [-6.09, -9.314, 9.186], [-3.085, -0.081, 9.226], [-3.172, -12.239, 9.249], [-3.09, -9.183, 9.267], [-3.087, -2.954, 9.288], [-6.171, -6.511, 9.295], [-3.05, -6.298, 9.302], [-6.128, -2.734, 9.35], [-6.521, -6.098, 11.204], [-4.578, -4.905, 11.242], [-5.685, -3.047, 11.249], [-5.514, -8.034, 11.346], [-6.188, -10.997, 11.397], [-3.72, -1.721, 11.417], [-7.36, -9.2, 11.45], [-7.947, -12.252, 11.486], [-1.52, -4.267, 11.488], [-0.57, -1.15, 11.538], [-2.987, -10.472, 11.552], [-2.369, -7.413, 11.55], [-6.433, -6.203, 13.494], [-5.597, -3.123, 13.525], [-7.19, -9.234, 13.638], [-1.376, -4.288, 13.607], [-4.818, -0.006, 13.677], [-0.54, -1.23, 13.719], [-2.207, -7.357, 13.684], [-2.922, -10.457, 13.732], [-3.341, -5.458, 13.766], [-4.818, -11.683, 13.851], [-2.479, -2.384, 13.84], [-4.107, -8.595, 13.832], [-1.208, -4.354, 15.803], [-2.016, -7.392, 15.833], [-2.766, -10.481, 15.898], [-0.415, -1.279, 15.888], [-3.152, -5.502, 15.96], [-3.93, -8.592, 15.988], [-4.653, -11.692, 16.026], [-2.332, -2.45, 16.012], [-4.258, -3.606, 16.125], [-5.075, -6.696, 16.093], [-5.833, -9.813, 16.143], [-3.472, -0.563, 16.183], [-2.957, -5.557, 18.128], [-3.749, -8.623, 18.143], [-4.489, -11.706, 18.196], [-2.159, -2.492, 18.182], [-4.878, -6.729, 18.269], [-5.65, -9.822, 18.312], [-3.304, -0.593, 18.353], [-4.073, -3.66, 18.314], [-5.993, -4.826, 18.419], [-6.796, -7.923, 18.404], [-7.555, -11.019, 18.457], [-5.21, -1.769, 18.472]]}, "structure_relaxed_in_r2scan": {"lattice_angstrom": [[-6.157, 0.0, 0.0], [-3.079, -12.314, 0.0], [-1.809, -3.099, 35.709]], "species": ["Ta", "Ta", "Ta", "Ta", "C", "C", "C", "C", "Ta", "Ta", "Ta", "Ta", "Ta", "Ta", "Ta", "Ta", "C", "C", "C", "C", "Ta", "Ta", "Ta", "Ta", "C", "Si", "Si", "Si", "Si", "Si", "Si", "Si", "Si", "C", "C", "C", "C", "C", "C", "C", "C", "Si", "Si", "Si", "Si", "Si", "Si", "Si", "Si", "C", "C", "C", "C", "C", "C", "C", "C", "Si", "Si", "Si", "Si", "Si", "Si", "Si", "Si", "C", "C", "C", "C", "C", "C", "C", "C", "Si", "Si", "Si", "Si", "Si", "Si", "Si", "Si", "C", "C", "C", "C", "C", "C", "C", "C", "Si", "Si", "Si", "Si", "Si", "Si", "Si", "Si", "C", "C", "C", "C", "C", "C", "C", "C", "Si", "Si", "Si", "Si", "Si", "Si", "Si", "Si", "C", "C", "C", "C", "C", "C", "C", "C", "Si", "Si", "Si", "Si", "Si", "Si", "Si", "Si", "C", "C", "C", "C", "C", "C", "C", "C", "Si", "Si", "Si", "Si", "Si", "Si", "Si", "Si", "C", "C", "C", "C", "C", "C", "C", "C", "Si", "Si", "Si", "Si", "Si", "Si", "Si", "Si", "C", "C", "C", "C", "C", "C", "C", "C", "Si", "Si", "Si", "Si", "Si", "Si", "Si", "Si", "C", "Ta", "C", "Ta", "Ta", "Ta", "C", "C", "Ta", "Ta", "Ta", "Ta", "Ta", "Ta", "Ta", "C", "Ta", "C", "C", "C", "Ta", "Ta", "Ta", "Ta", "Ta", "Ta", "Ta", "Ta", "C", "C", "C", "C", "Ta", "Ta", "Ta", "Ta", "Ta", "Ta", "Ta", "Ta", "C", "C", "C", "C", "Ta", "Ta", "Ta", "Ta"], "cartesian_positions_angstrom": [[-2.859, -3.572, -15.226], [-3.676, -6.666, -15.194], [-2.072, -0.491, -15.199], [-4.422, -9.726, -15.157], [-4.81, -4.706, -15.114], [-3.983, -1.618, -15.074], [-5.588, -7.789, -15.028], [-6.314, -10.859, -15.014], [-6.725, -5.837, -14.989], [-5.884, -2.747, -14.999], [-8.186, -11.993, -14.95], [-7.489, -8.908, -14.929], [-4.66, -4.737, -12.95], [-3.846, -1.626, -12.865], [-5.636, -7.757, -12.819], [-6.257, -10.831, -12.795], [-6.599, -5.86, -12.826], [-5.712, -2.859, -12.804], [-8.06, -12.067, -12.75], [-7.427, -8.959, -12.735], [-1.468, -3.99, -12.698], [-0.561, -0.982, -12.652], [-3.012, -10.205, -12.564], [-2.387, -6.995, -12.59], [-3.019, -4.89, -11.471], [-4.71, -10.789, -10.471], [-1.663, -1.556, -10.419], [-7.629, -10.746, -10.389], [-4.562, -7.718, -10.425], [-7.538, -7.66, -10.34], [-4.654, -1.53, -10.385], [-4.477, -4.678, -10.284], [-1.653, -4.642, -10.219], [-1.615, 0.001, -9.307], [-4.575, -9.254, -9.301], [-7.744, -12.299, -9.296], [-7.627, -9.213, -9.278], [-4.662, -3.092, -9.284], [-1.612, -3.061, -9.242], [-4.567, -6.204, -9.234], [-7.61, -6.162, -9.191], [-3.128, -12.313, -8.219], [-3.044, -9.245, -8.209], [-6.197, -12.307, -8.194], [-6.193, -3.075, -8.177], [-6.107, -9.234, -8.179], [-3.038, -6.184, -8.137], [-3.126, -3.06, -8.146], [-6.094, -6.166, -8.124], [-3.083, -10.781, -7.108], [-6.18, -1.534, -7.101], [-6.154, -10.777, -7.092], [-3.114, -1.522, -7.078], [-3.053, -7.721, -7.073], [-3.08, -4.617, -7.079], [-6.146, -4.606, -7.072], [-6.119, -7.708, -7.062], [-7.698, -10.777, -6.008], [-4.615, -10.779, -6.001], [-1.557, -1.535, -6.0], [-4.642, -1.529, -5.99], [-1.535, -4.614, -5.987], [-7.673, -7.71, -5.986], [-4.614, -4.612, -5.98], [-4.593, -7.707, -5.976], [-7.696, -9.246, -4.9], [-1.538, -6.158, -4.904], [-1.542, -3.074, -4.903], [-4.614, -9.246, -4.897], [-4.614, -6.155, -4.898], [-4.621, -3.072, -4.898], [-4.624, 0.006, -4.902], [-1.541, -0.002, -4.904], [-6.157, -12.314, -3.81], [-6.157, -9.236, -3.81], [-6.157, -6.157, -3.81], [-3.079, -12.314, -3.81], [-3.079, -9.236, -3.81], [-3.079, -6.157, -3.81], [-3.079, -3.079, -3.81], [-6.157, -3.079, -3.81], [-6.157, -10.775, -2.721], [-6.157, -7.696, -2.721], [-6.157, -4.618, -2.721], [-3.079, -10.775, -2.721], [-3.079, -7.696, -2.721], [-3.079, -4.618, -2.721], [-3.079, -1.539, -2.721], [-6.157, -1.539, -2.721], [-1.539, -1.539, -1.633], [-4.618, -10.775, -1.633], [-4.618, -7.696, -1.633], [-4.618, -1.539, -1.633], [-7.696, -10.775, -1.633], [-7.696, -7.696, -1.633], [-1.539, -4.618, -1.633], [-4.618, -4.618, -1.633], [-1.539, 0.0, -0.544], [-4.618, -9.236, -0.544], [-4.618, -6.157, -0.544], [-4.618, 0.0, -0.544], [-7.696, -9.236, -0.544], [-1.539, -6.157, -0.544], [-1.539, -3.079, -0.544], [-4.618, -3.079, -0.544], [-6.157, -3.079, 0.544], [-3.079, -12.314, 0.544], [-3.079, -9.236, 0.544], [-3.079, -3.079, 0.544], [-6.157, -12.314, 0.544], [-6.157, -9.236, 0.544], [-6.157, -6.157, 0.544], [-3.079, -6.157, 0.544], [-6.157, -1.539, 1.633], [-3.079, -10.775, 1.633], [-3.079, -7.696, 1.633], [-3.079, -1.539, 1.633], [-6.157, -10.775, 1.633], [-6.157, -7.696, 1.633], [-6.157, -4.618, 1.633], [-3.079, -4.618, 1.633], [-4.618, -4.618, 2.721], [-4.618, -1.539, 2.721], [-7.696, -10.775, 2.721], [-1.539, -4.618, 2.721], [-1.539, -1.539, 2.721], [-4.618, -10.775, 2.721], [-4.618, -7.696, 2.721], [-7.696, -7.696, 2.721], [-4.618, -3.079, 3.81], [-7.696, -12.314, 3.81], [-7.696, -9.236, 3.81], [-1.539, -3.079, 3.81], [-4.618, -12.314, 3.81], [-4.618, -9.236, 3.81], [-4.618, -6.157, 3.81], [-1.539, -6.157, 3.81], [-3.076, -6.147, 4.913], [-3.08, -3.087, 4.915], [-6.159, -12.313, 4.899], [-6.157, -6.153, 4.901], [-6.157, -3.089, 4.901], [-3.076, -12.319, 4.891], [-3.077, -9.237, 4.894], [-6.16, -9.235, 4.892], [-3.071, -10.782, 5.966], [-6.168, -10.77, 5.975], [-6.162, -1.552, 5.977], [-3.07, -7.689, 5.986], [-6.153, -7.69, 5.978], [-3.089, -1.545, 5.997], [-6.157, -4.622, 6.007], [-3.076, -4.614, 6.046], [-4.614, -10.778, 7.032], [-4.613, -7.707, 7.058], [-1.538, -1.538, 7.064], [-7.686, -7.71, 7.072], [-7.705, -10.779, 7.077], [-4.637, -1.531, 7.08], [-1.51, -4.621, 7.137], [-4.644, -4.613, 7.132], [-4.577, -9.245, 8.093], [-4.646, -12.306, 8.099], [-7.67, -9.24, 8.158], [-7.746, -12.314, 8.166], [-7.675, -6.183, 8.205], [-4.65, -3.063, 8.22], [-4.639, -6.162, 8.221], [-1.505, -3.075, 8.234], [-6.087, -9.339, 9.203], [-3.089, -0.077, 9.221], [-3.163, -12.243, 9.259], [-3.068, -9.176, 9.26], [-3.068, -2.936, 9.286], [-6.178, -6.543, 9.302], [-3.076, -6.336, 9.297], [-6.144, -2.678, 9.356], [-6.545, -6.099, 11.202], [-4.586, -4.952, 11.202], [-5.704, -3.071, 11.226], [-5.496, -8.044, 11.367], [-6.167, -11.02, 11.393], [-3.75, -1.756, 11.397], [-7.33, -9.207, 11.45], [-7.951, -12.26, 11.463], [-1.503, -4.239, 11.498], [-0.575, -1.145, 11.553], [-2.959, -10.45, 11.54], [-2.323, -7.377, 11.538], [-6.412, -6.203, 13.478], [-5.603, -3.125, 13.51], [-7.166, -9.27, 13.621], [-1.369, -4.268, 13.611], [-4.811, -0.034, 13.652], [-0.548, -1.201, 13.737], [-2.18, -7.343, 13.68], [-2.9, -10.433, 13.738], [-3.318, -5.408, 13.762], [-4.799, -11.614, 13.882], [-2.486, -2.339, 13.851], [-4.07, -8.541, 13.858], [-1.199, -4.34, 15.8], [-1.996, -7.382, 15.831], [-2.744, -10.488, 15.906], [-0.413, -1.276, 15.89], [-3.131, -5.452, 15.966], [-3.897, -8.536, 16.0], [-4.636, -11.63, 16.038], [-2.329, -2.39, 16.016], [-4.251, -3.509, 16.14], [-5.046, -6.584, 16.113], [-5.804, -9.683, 16.177], [-3.464, -0.445, 16.208], [-2.939, -5.496, 18.137], [-3.725, -8.574, 18.156], [-4.478, -11.671, 18.204], [-2.159, -2.44, 18.182], [-4.854, -6.622, 18.3], [-5.621, -9.712, 18.345], [-3.297, -0.484, 18.378], [-4.064, -3.553, 18.334], [-5.975, -4.666, 18.438], [-6.753, -7.755, 18.448], [-7.528, -10.842, 18.492], [-5.2, -1.599, 18.497]]}}, {"contact_face": "(01-11)", "contact_strains_percent": [7.0, 1.2], "area_angstrom2": 56.9, "formula": "C69Si54Ta36", "electron_barrier_eV": 0.47, "hole_barrier_eV": 1.75, "interface_energy_J_per_m2": 2.6, "rough_electron_barriers_at_the_semiconductors_upper_and_lower_faces_from_the_field_in_its_middle_eV": [0.34, 0.6], "k_mesh": [6, 4, 1], "largest_force_eV_per_angstrom": 0.07, "relaxation_settled": true, "thickest_mixed_layer_angstrom": 0.0, "contact_atoms": 54, "contact_atoms_over_3.6_angstrom_from_the_semiconductors": 36, "structure_from_the_learned_potential": {"lattice_angstrom": [[-6.157, 0.0, 0.0], [-3.079, -9.236, 0.0], [0.115, -1.673, 33.653]], "species": ["Ta", "Ta", "Ta", "C", "C", "C", "Ta", "Ta", "Ta", "Ta", "Ta", "Ta", "C", "C", "C", "Ta", "Ta", "Ta", "C", "C", "Si", "Si", "Si", "Si", "Si", "Si", "C", "C", "C", "C", "C", "C", "Si", "Si", "Si", "Si", "Si", "Si", "C", "C", "C", "C", "C", "C", "Si", "Si", "Si", "Si", "Si", "Si", "C", "C", "C", "C", "C", "C", "Si", "Si", "Si", "Si", "Si", "Si", "C", "C", "C", "C", "C", "C", "Si", "Si", "Si", "Si", "Si", "Si", "C", "C", "C", "C", "C", "C", "Si", "Si", "Si", "Si", "Si", "Si", "C", "C", "C", "C", "C", "C", "Si", "Si", "Si", "Si", "Si", "Si", "C", "C", "C", "C", "C", "C", "Si", "Si", "Si", "Si", "Si", "Si", "C", "C", "C", "C", "C", "C", "Si", "Si", "Si", "Si", "Si", "Si", "C", "C", "Ta", "Ta", "C", "Ta", "Ta", "C", "Ta", "Ta", "Ta", "Ta", "Ta", "C", "C", "C", "Ta", "Ta", "Ta", "Ta", "Ta", "Ta", "C", "C", "C", "Ta", "Ta", "Ta", "Ta", "Ta", "Ta", "C", "C", "C", "Ta", "Ta", "Ta"], "cartesian_positions_angstrom": [[-6.596, -5.134, -13.085], [-7.63, -8.22, -13.094], [-5.572, -2.068, -13.049], [-2.416, -6.186, -12.968], [-0.373, -0.049, -12.961], [-1.395, -3.124, -12.908], [-4.382, -7.254, -12.879], [-2.351, -1.116, -12.844], [-3.365, -4.167, -12.825], [-0.294, -0.071, -10.788], [-2.34, -6.225, -10.775], [-1.387, -3.119, -10.695], [-4.252, -7.372, -10.687], [-2.234, -1.186, -10.66], [-3.264, -4.258, -10.616], [-6.233, -8.398, -10.582], [-5.153, -5.436, -10.528], [-4.186, -2.254, -10.429], [-6.827, -6.438, -9.588], [-4.664, -0.276, -9.32], [-6.216, -3.09, -8.29], [-2.94, -3.032, -8.234], [-3.43, -6.124, -8.227], [-6.078, -0.036, -8.13], [-3.216, 0.0, -8.114], [-5.958, -6.179, -8.03], [-3.086, -4.588, -7.14], [-3.102, -7.691, -7.118], [-6.153, -1.579, -7.082], [-6.171, -4.586, -7.084], [-3.022, -1.531, -7.069], [-6.165, -7.723, -7.003], [-1.554, -4.612, -6.019], [-4.618, -4.586, -6.009], [-4.605, -1.555, -5.998], [-7.725, -7.675, -5.985], [-1.513, -1.548, -5.974], [-4.612, -7.719, -5.965], [-1.544, -3.085, -4.902], [-1.528, -0.01, -4.885], [-4.611, -3.073, -4.897], [-4.627, 0.001, -4.915], [-7.706, -6.142, -4.908], [-4.613, -6.147, -4.917], [-6.157, -6.157, -3.81], [-6.157, -3.079, -3.81], [-3.079, -6.157, -3.81], [-3.079, -3.079, -3.81], [-3.079, 0.0, -3.81], [0.0, 0.0, -3.81], [-6.157, -4.618, -2.721], [-6.157, -1.539, -2.721], [-3.079, -4.618, -2.721], [-3.079, -1.539, -2.721], [-6.157, -7.696, -2.721], [-3.079, -7.696, -2.721], [-4.618, -7.696, -1.633], [-4.618, -4.618, -1.633], [-7.696, -7.696, -1.633], [-1.539, -4.618, -1.633], [-1.539, -1.539, -1.633], [-4.618, -1.539, -1.633], [-4.618, -6.157, -0.544], [-4.618, -3.079, -0.544], [-7.696, -6.157, -0.544], [-1.539, -3.079, -0.544], [-1.539, 0.0, -0.544], [-4.618, 0.0, -0.544], [-3.079, -9.236, 0.544], [-3.079, -6.157, 0.544], [-6.157, -9.236, 0.544], [-6.157, -6.157, 0.544], [-6.157, -3.079, 0.544], [-3.079, -3.079, 0.544], [-3.079, -7.696, 1.633], [-3.079, -4.618, 1.633], [-6.157, -7.696, 1.633], [-6.157, -4.618, 1.633], [-6.157, -1.539, 1.633], [-3.079, -1.539, 1.633], [-4.618, -1.539, 2.721], [-7.696, -7.696, 2.721], [-1.539, -1.539, 2.721], [-4.618, -7.696, 2.721], [-4.618, -4.618, 2.721], [-1.539, -4.618, 2.721], [-7.696, -9.236, 3.81], [-7.696, -6.157, 3.81], [-4.618, -9.236, 3.81], [-4.618, -6.157, 3.81], [-4.618, -3.079, 3.81], [-1.539, -3.079, 3.81], [-3.075, -3.058, 4.894], [-6.157, -9.247, 4.91], [-6.16, -3.07, 4.902], [-3.077, -9.254, 4.898], [-3.075, -6.164, 4.884], [-6.162, -6.162, 4.899], [-3.073, -4.603, 5.935], [-3.07, -7.722, 5.968], [-6.179, -4.609, 5.975], [-6.162, -7.712, 6.001], [-6.151, -1.539, 6.034], [-3.072, -1.535, 6.046], [-4.602, -4.597, 6.993], [-4.594, -7.708, 7.048], [-1.579, -4.62, 7.053], [-7.715, -7.712, 7.081], [-1.521, -1.557, 7.15], [-4.618, -1.532, 7.152], [-4.59, -6.124, 8.014], [-7.772, -6.169, 8.124], [-4.613, -3.116, 8.157], [-4.562, -9.229, 8.226], [-1.559, -3.122, 8.231], [-7.67, -9.204, 8.281], [-6.143, -6.074, 8.993], [-6.142, -3.479, 9.252], [-3.176, -6.102, 9.274], [-3.125, -3.233, 9.327], [-6.061, -9.055, 9.346], [-3.074, -9.026, 9.386], [-5.908, -7.364, 10.291], [-6.268, -0.354, 11.254], [-5.361, -2.336, 11.399], [-6.368, -5.398, 11.446], [-7.291, -3.404, 11.499], [-7.337, -8.408, 11.534], [-4.019, -7.485, 11.54], [-8.236, -6.431, 11.588], [-2.122, -1.453, 11.605], [-3.038, -4.495, 11.628], [-6.174, -0.346, 13.607], [-7.165, -3.436, 13.702], [-8.196, -6.51, 13.747], [-1.971, -1.42, 13.742], [-4.004, -7.572, 13.77], [-2.977, -4.487, 13.81], [-3.956, -2.476, 13.914], [-4.94, -5.544, 13.929], [-5.962, -8.62, 13.926], [-2.841, -4.559, 15.978], [-3.867, -7.657, 15.955], [-1.811, -1.485, 15.929], [-4.806, -5.62, 16.106], [-5.839, -8.699, 16.092], [-3.793, -2.536, 16.086], [-5.757, -3.597, 16.247], [-6.769, -6.665, 16.252], [-4.738, -0.508, 16.208], [-4.652, -5.701, 18.273], [-5.685, -8.786, 18.248], [-3.632, -2.618, 18.253], [-6.622, -6.749, 18.411], [-4.576, -0.593, 18.385], [-5.598, -3.673, 18.42], [-7.568, -4.722, 18.557], [-8.595, -7.798, 18.525], [-6.543, -1.647, 18.528]]}, "structure_relaxed_in_r2scan": {"lattice_angstrom": [[-6.157, 0.0, 0.0], [-3.079, -9.236, 0.0], [0.223, -1.565, 33.703]], "species": ["Ta", "Ta", "Ta", "C", "C", "C", "Ta", "Ta", "Ta", "Ta", "Ta", "Ta", "C", "C", "C", "Ta", "Ta", "Ta", "C", "C", "Si", "Si", "Si", "Si", "Si", "Si", "C", "C", "C", "C", "C", "C", "Si", "Si", "Si", "Si", "Si", "Si", "C", "C", "C", "C", "C", "C", "Si", "Si", "Si", "Si", "Si", "Si", "C", "C", "C", "C", "C", "C", "Si", "Si", "Si", "Si", "Si", "Si", "C", "C", "C", "C", "C", "C", "Si", "Si", "Si", "Si", "Si", "Si", "C", "C", "C", "C", "C", "C", "Si", "Si", "Si", "Si", "Si", "Si", "C", "C", "C", "C", "C", "C", "Si", "Si", "Si", "Si", "Si", "Si", "C", "C", "C", "C", "C", "C", "Si", "Si", "Si", "Si", "Si", "Si", "C", "C", "C", "C", "C", "C", "Si", "Si", "Si", "Si", "Si", "Si", "C", "C", "Ta", "Ta", "C", "Ta", "Ta", "C", "Ta", "Ta", "Ta", "Ta", "Ta", "C", "C", "C", "Ta", "Ta", "Ta", "Ta", "Ta", "Ta", "C", "C", "C", "Ta", "Ta", "Ta", "Ta", "Ta", "Ta", "C", "C", "C", "Ta", "Ta", "Ta"], "cartesian_positions_angstrom": [[-6.634, -5.166, -13.106], [-7.669, -8.243, -13.11], [-5.616, -2.105, -13.07], [-2.469, -6.217, -12.985], [-0.416, -0.075, -12.977], [-1.438, -3.145, -12.929], [-4.434, -7.286, -12.877], [-2.386, -1.122, -12.849], [-3.418, -4.193, -12.85], [-0.278, -0.072, -10.799], [-2.311, -6.204, -10.767], [-1.403, -3.125, -10.708], [-4.244, -7.382, -10.737], [-2.222, -1.18, -10.692], [-3.267, -4.274, -10.65], [-6.292, -8.414, -10.584], [-5.208, -5.434, -10.592], [-4.208, -2.265, -10.427], [-6.79, -6.438, -9.576], [-4.657, -0.297, -9.338], [-6.22, -3.092, -8.287], [-2.982, -3.034, -8.218], [-3.399, -6.128, -8.237], [-6.053, -0.033, -8.121], [-3.234, 0.0, -8.098], [-5.909, -6.185, -8.023], [-3.087, -4.591, -7.136], [-3.095, -7.692, -7.114], [-6.158, -1.581, -7.088], [-6.165, -4.588, -7.087], [-3.03, -1.531, -7.067], [-6.161, -7.726, -7.0], [-1.553, -4.614, -6.025], [-4.614, -4.585, -6.009], [-4.608, -1.553, -5.995], [-7.721, -7.673, -5.983], [-1.518, -1.548, -5.972], [-4.606, -7.726, -5.964], [-1.544, -3.087, -4.902], [-1.525, -0.013, -4.879], [-4.613, -3.073, -4.893], [-4.626, 0.0, -4.913], [-7.705, -6.143, -4.903], [-4.613, -6.151, -4.916], [-6.157, -6.157, -3.81], [-6.157, -3.079, -3.81], [-3.079, -6.157, -3.81], [-3.079, -3.079, -3.81], [-3.079, 0.0, -3.81], [0.0, 0.0, -3.81], [-6.157, -4.618, -2.721], [-6.157, -1.539, -2.721], [-3.079, -4.618, -2.721], [-3.079, -1.539, -2.721], [-6.157, -7.696, -2.721], [-3.079, -7.696, -2.721], [-4.618, -7.696, -1.633], [-4.618, -4.618, -1.633], [-7.696, -7.696, -1.633], [-1.539, -4.618, -1.633], [-1.539, -1.539, -1.633], [-4.618, -1.539, -1.633], [-4.618, -6.157, -0.544], [-4.618, -3.079, -0.544], [-7.696, -6.157, -0.544], [-1.539, -3.079, -0.544], [-1.539, 0.0, -0.544], [-4.618, 0.0, -0.544], [-3.079, -9.236, 0.544], [-3.079, -6.157, 0.544], [-6.157, -9.236, 0.544], [-6.157, -6.157, 0.544], [-6.157, -3.079, 0.544], [-3.079, -3.079, 0.544], [-3.079, -7.696, 1.633], [-3.079, -4.618, 1.633], [-6.157, -7.696, 1.633], [-6.157, -4.618, 1.633], [-6.157, -1.539, 1.633], [-3.079, -1.539, 1.633], [-4.618, -1.539, 2.721], [-7.696, -7.696, 2.721], [-1.539, -1.539, 2.721], [-4.618, -7.696, 2.721], [-4.618, -4.618, 2.721], [-1.539, -4.618, 2.721], [-7.696, -9.236, 3.81], [-7.696, -6.157, 3.81], [-4.618, -9.236, 3.81], [-4.618, -6.157, 3.81], [-4.618, -3.079, 3.81], [-1.539, -3.079, 3.81], [-3.076, -3.06, 4.896], [-6.158, -9.247, 4.914], [-6.161, -3.068, 4.905], [-3.079, -9.254, 4.901], [-3.075, -6.168, 4.885], [-6.163, -6.163, 4.899], [-3.071, -4.61, 5.93], [-3.078, -7.722, 5.97], [-6.178, -4.614, 5.971], [-6.168, -7.711, 6.002], [-6.154, -1.539, 6.034], [-3.073, -1.537, 6.044], [-4.599, -4.607, 6.984], [-4.604, -7.711, 7.054], [-1.578, -4.62, 7.051], [-7.723, -7.718, 7.084], [-1.524, -1.56, 7.156], [-4.62, -1.54, 7.154], [-4.593, -6.126, 8.023], [-7.786, -6.169, 8.12], [-4.605, -3.136, 8.14], [-4.584, -9.234, 8.231], [-1.545, -3.127, 8.232], [-7.683, -9.206, 8.283], [-6.159, -6.05, 8.985], [-6.124, -3.46, 9.264], [-3.171, -6.085, 9.28], [-3.122, -3.291, 9.301], [-6.078, -9.068, 9.37], [-3.098, -9.019, 9.384], [-5.93, -7.353, 10.287], [-6.268, -0.336, 11.253], [-5.361, -2.311, 11.393], [-6.359, -5.386, 11.432], [-7.29, -3.362, 11.508], [-7.337, -8.417, 11.562], [-4.042, -7.493, 11.514], [-8.237, -6.446, 11.605], [-2.112, -1.41, 11.628], [-3.056, -4.47, 11.611], [-6.159, -0.319, 13.619], [-7.154, -3.423, 13.695], [-8.2, -6.486, 13.735], [-1.966, -1.393, 13.754], [-3.986, -7.558, 13.772], [-2.974, -4.46, 13.817], [-3.95, -2.447, 13.924], [-4.949, -5.531, 13.934], [-5.951, -8.588, 13.95], [-2.82, -4.528, 15.985], [-3.838, -7.613, 15.966], [-1.776, -1.441, 15.936], [-4.787, -5.581, 16.107], [-5.807, -8.664, 16.112], [-3.767, -2.499, 16.096], [-5.748, -3.561, 16.26], [-6.753, -6.625, 16.273], [-4.725, -0.469, 16.227], [-4.604, -5.638, 18.278], [-5.648, -8.724, 18.268], [-3.586, -2.56, 18.266], [-6.587, -6.688, 18.432], [-4.542, -0.537, 18.403], [-5.553, -3.611, 18.443], [-7.53, -4.656, 18.578], [-8.565, -7.739, 18.55], [-6.502, -1.597, 18.561]]}}], "notes_on_the_results": {"notes": ["the search could add or remove atoms at the chemical potentials given, as if from a reservoir, and the interface energy includes what that gained; had the two crystals been their only source, with pure elements left over, the same cells would give 2.70 J/m², or less if those elements reacted in turn"]}, "run_times": ["structure search with the learned potential PET-MAD, 5 runs (159 to 225 atoms): 871 to 1,135 s each on 16 vCPUs (AMD EPYC).", "r²SCAN relaxation in our DFT code, 4 runs (159 to 225 atoms): 187 to 761 s each on 16 vCPUs (Intel Xeon).", "r²SCAN single point in our DFT code (218 atoms): 791 s on 16 vCPUs (Intel Xeon).", "r²SCAN single point in our DFT code, 3 runs (159 to 225 atoms): 287 to 416 s each on 16 vCPUs (Intel Xeon)."]}